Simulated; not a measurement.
{"formula": "HgIn2Te4", "space_group": "I-4", "property": "quasiparticle band gap", "method": {"name": "G₀W₀ from r²SCAN, without phonons or spin–orbit coupling, but for the values that name the coupling", "program": "dft", "known_error": "In our tests on 16 semiconductors with heavy atoms, none an oxide, G₀W₀ from r²SCAN missed the measured band gap by 0.2 eV on average without spin–orbit coupling, and by 0.13 with it."}, "notes": ["For the gap with spin–orbit coupling, each band edge is moved as the coupling moves it in r²SCAN.", "The DFT code gives the quasiparticle levels, and our own scripts extrapolate them in plane waves and k-points and interpolate them onto a denser mesh of k-points."], "values": {"band_gap_eV": 1.45, "gap_type": "direct", "valence_top_at": "Γ", "conduction_bottom_at": "Γ", "least_direct_gap_eV": 1.45, "numerical_error_eV": 0.06, "quasiparticle_weight_at_valence_top": 0.76, "quasiparticle_weight_at_conduction_bottom": 0.78, "gap_between_the_same_states_in_r²SCAN_eV": 0.99, "gap_between_the_same_states_with_bare_exchange_eV": 5.7, "band_gap_with_spin_orbit_eV": 1.18, "least_direct_gap_with_spin_orbit_eV": 1.18}, "measured": ["Measured: band gap 0.86 eV (defect chalcopyrite (uncertain), 298 K).", "Measured: band gap 0.86 eV (defect chalcopyrite, 298 K, structure assignment uncertain).", "Measured: band gap 0.86 eV."], "structure": {"cell": {"a": 6.284, "c": 12.457}, "sites": [["Hg", "2a", 0, 0, 0], ["In", "2b", 0, 0, 0.5], ["In", "2c", 0, 0.5, 0.25], ["Te", "8g", 0.2221, 0.2732, 0.6383]], "relaxed_in": "r²SCAN+rVV10", "starting_structure": "a measured one from the Crystallography Open Database"}, "ground_state": {"method": "r²SCAN+rVV10", "program": "dft", "energy_above_hull_meV_per_atom": 0, "band_gap_eV": 0.96, "band_gap_with_spin_orbit_eV": 0.7, "magnetic_order": "none"}, "notes_on_the_results": {"notes": ["G₀W₀ starts from r²SCAN without rVV10, whose gap on this structure is 0.99 eV.", "On 64 k-points, with the screening and the empty bands cut off at 100 eV, G₀W₀'s gap is an unconverged 1.40 eV. Extrapolating the mesh, from 32 and 64 points, changes that by +0.03 eV. Extrapolating the basis, by runs with harder PAW files and cutoffs of up to 260 eV on a coarser mesh, and by a remainder that is fitted to higher cutoffs in small cells, changes it by +0.02 eV. The numerical error is about ±0.06 eV, mostly from the basis."]}, "run_times": {"this_property": ["G₀W₀@r²SCAN quasiparticle energies with their ground state, 3 runs (7 atoms): from 22 s (32 k-points, 614 bands, 100 eV screening cutoff) to 35 s (4 k-points, 2,405 bands, 260 eV screening cutoff) on 16 vCPUs, summing to 91 s.", "G₀W₀@r²SCAN quasiparticle energies with their ground state, 3 runs (7 atoms, 4 k-points): from 22 s (614 bands, 100 eV screening cutoff) to 69 s (1,247 bands, 165 eV screening cutoff) on 4 vCPUs (AMD EPYC), summing to 2.1 min.", "r²SCAN+rVV10 single point with band energies (7 atoms, 5×5×5 k-mesh, bands at 9 k-points): 22 s on 4 vCPUs (AMD EPYC).", "r²SCAN single point, 2 runs (7 atoms): 13 s (36 k-points) and 23 s (144 k-points) on 4 vCPUs (AMD EPYC).", "r²SCAN single point with band energies, 2 runs (7 atoms, 5×5×5 k-mesh): 10 s (bands at 3 k-points) and 47 s (bands at 80 k-points) on 4 vCPUs (AMD EPYC).", "r²SCAN+SOC single point with band energies (7 atoms, 75 k-points, with a search for the band edges over many further k-points): 21 s on 16 vCPUs (AMD EPYC).", "Together these used 46 vCPU-minutes."]}}